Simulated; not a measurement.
{"formula": "CdZnO2", "space_group": "Pna2_1", "property": "point defect", "of": {"defect": "interstitial H"}, "method": {"name": "DD-RSH-CAM supercell at one k-point, with the atoms held where r²SCAN left them after a search in PBEsol, and corrected for its size", "program": "VASP 6.6.1, with our DFT code for the band gap and the permittivities, and pydefect 0.10.1 for the correction", "known_error": "Hydrogen's levels were 0.13 eV from measured ones on average in eight semiconductors."}, "notes": ["Those differ slightly, which adds to the error of any difference between the runs, and can by itself fail a check.", "Only its likeliest places were calculated, so a lower one may have been missed. Only the nearest neighbours are listed, so longer bonds may be left out.", "The remaining notes are on the crystal's structure and ground state.", "The gap of an oxide of Zn, Cd, In or tetravalent Sn in r²SCAN is often half the real one."], "caution": "Some of these results are doubtful; see the notes after them.", "structure": {"cell": {"a": 5.896, "b": 6.891, "c": 5.452}, "sites": [["Cd", "4a", 0.0898, 0.1229, 0], ["Zn", "4a", 0.0765, 0.6266, 0.0028], ["O", "4a", 0.0614, 0.6076, 0.3634], ["O", "4a", 0.1004, 0.1423, 0.4069]], "relaxed_in": "r²SCAN", "starting_structure": "a calculated one from the Alexandria database"}, "values": {"host_band_gap_eV": 2.46, "stable_charges": [1, 0], "transition_levels": [{"charges": "+1/0", "above_valence_band_eV": 2.44, "below_conduction_band_eV": 0.02, "kind": "shallow donor"}]}, "ground_state": {"method": "r²SCAN", "program": "our DFT code", "energy_above_hull_meV_per_atom": 41, "magnetic_order": "none"}, "notes_on_the_results": {"notes": ["Charges from +1 to −1 were calculated, in a supercell of 64 atoms whose images lie 10.6 Å apart. There, at one mean-value k-point, away from Γ, VASP relaxed twelve defect structures with PBEsol, and then, with r²SCAN, the best at each charge that the defect held. A relaxation stops, often at its first step in the second functional, once it is predicted to gain under 4 meV more in the first or 8 meV in the second, and that gain is counted. One that runs out of steps may have up to 50 meV left. The size correction (after Kumagai and Oba) uses a static permittivity of 10.1 to 11.1 by axis, from our DFT code's perturbation theory with r²SCAN. That functional gives this crystal a direct gap of only 0.48 eV, so the permittivity is a rough one, from a coarse k-mesh that avoids the points of high symmetry.", "VASP then ran DD-RSH-CAM on two of the defect's structures and on the perfect cell, with the atoms held. Those are the states that were stable in r²SCAN or might become so, and the hybrid hasn't tested any other charge. The valence-band top is the perfect cell's highest level, moved by r²SCAN's step from its k-point to the true top, and the gap of 2.5 eV is DD-RSH-CAM's by our DFT code. DD-RSH-CAM's share of exact exchange falls from 100% at short range to 17% at long range, which is the inverse of the crystal's electronic permittivity, and is half way between at 0.4 Å.", "As the Fermi level rises through the gap, the defect's charge goes from +1 to 0. (+1/0) is shallow: no deeper state of its electron was found, and a hydrogen-like model with a calculated band mass of 0.13 free-electron masses binds it by roughly 0.017 eV. No negative state was found to be stable in the gap.", "Counting from the valence-band top, the study from r²SCAN's energies, in HSE06's gap of 1.6 eV, has (+1/0) shallow, about 0.017 eV from the conduction-band bottom by a hydrogen-like model.", "At a charge of +1, it has 1 O at 0.99 Å.", "In DD-RSH-CAM some of the charge is in a band at a charge of 0, so that state is left out.", "These further numbers aren't settled. A state at a charge of 0 isn't counted, since some of the charge is in a band. If it is counted, then by DD-RSH-CAM's own states, at +1 and 0, (+1/0) lies 0.36 eV inside the conduction band. The energy of so spread an electron depends on the cell. At its one k-point, the perfect crystal's lowest empty level lies 0.93 eV above the conduction-band bottom, and the electron gains up to 0.32 eV by exchange with itself.", "A shallow level's depth isn't the hybrid's own, since the model takes its mass and permittivity from the study in r²SCAN. In our tests on nine oxides of Zn, Cd or main-group metals, DD-RSH-CAM's gap was always wider than the measured one, by 0.7 eV on average. So this gap may be too wide, and levels may lie nearer one edge or both than is given.", "The remaining notes are on the crystal's structure and ground state.", "Learned potentials relaxed some other structures of this formula and put them higher, and DFT didn't calculate them, so one may still be lower."]}, "run_times": {"this_property": ["Our DFT code, r²SCAN DFPT permittivity and Born charges with their ground state (16 atoms, 160 k-points, further k-points of its own for the field's response): 3.2 min on 16 vCPUs (AMD EPYC).", "Our DFT code, RPA@r²SCAN dielectric matrix at one q-point with its ground state (16 atoms, 2 k-points, 924 empty bands, 150 eV screening cutoff): 21 s on 16 vCPUs (AMD EPYC).", "Our DFT code, DD-RSH-CAM single point (16 atoms, 90 k-points): 2.2 min on 16 vCPUs (AMD EPYC).", "Our DFT code, r²SCAN single point (16 atoms, 48 k-points): 11 s on 4 vCPUs (AMD EPYC).", "Our DFT code, HSE06 single point (16 atoms, 90 k-points): 1.8 min on 16 vCPUs (AMD EPYC).", "Our DFT code, r²SCAN single point with band energies (16 atoms, 108 k-points, bands at 4 k-points): 20 s on 4 vCPUs (AMD EPYC).", "Our DFT code, r²SCAN DFPT permittivity and Born charges with their ground state (16 atoms, 32 k-points): 2.6 min on 16 vCPUs (AMD EPYC).", "Our DFT code, r²SCAN DFPT Γ-point phonons with their ground state (16 atoms, 32 k-points): 14 min on 16 vCPUs (AMD EPYC).", "pydefect, finite-size charge corrections, 13 runs: 2 to 3 s each on 4 vCPUs, summing to 28 s.", "Its runs, timed or not, include those on the perfect crystal, and the semilocal search for the defect's structures."]}}